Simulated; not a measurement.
{"formula": "AgCrSe2", "space_group": "R-3m", "property": "effective masses", "method": {"name": "r²SCAN without spin–orbit coupling or phonons, as the bare bands' conductivity masses, averaged over each edge's carriers at 300 K", "program": "The DFT code and BoltzTraP2 26.3.1", "known_error": "We have no test on magnets, whose masses depend strongly on the functional."}, "notes": ["A carrier's mass is the harmonic mean over directions.", "The distance to the next band is the least at one k-point, among the states within 0.1 eV of the edge.", "Spin–orbit coupling splits a degenerate valence top, and can make the holes' density-of-states mass lighter.", "The moments are held in their order, which a real crystal may have lost at 300 K. Another order, even of nearly the same energy, can halve or double a heavy mass.", "The remaining notes are on the crystal's structure and ground state.", "The crystal lies 11 meV per atom above another structure of this formula, a measured one (COD 9012117) in space group R3m.", "r²SCAN can choose the wrong magnetic order, or give one to a crystal that really has none."], "caution": "The crystal's structure or ground state is in some doubt; see the notes after the results.", "structure": {"cell": {"a": 3.714, "c": 22.907}, "sites": [["Ag", "3a", 0, 0, 0], ["Cr", "3b", 0, 0, 0.5], ["Se", "6c", 0, 0, 0.1081]], "relaxed_in": "r²SCAN", "starting_structure": "a calculated one from the Alexandria database"}, "values": {"electron_mass_mₑ": 0.66, "electron_masses_by_direction_mₑ": {"in the ab plane": 0.53, "along c": 1.3}, "electron_density_of_states_mass_mₑ": 2.4, "effective_density_of_conduction_states_at_300_K_per_cm3": 9.1e+19, "distance_to_the_next_conduction_band_of_its_spin_eV": 0.7, "hole_mass_mₑ": 0.92, "hole_masses_by_direction_mₑ": {"in the ab plane": 0.8, "along c": 1.3}, "hole_density_of_states_mass_mₑ": 1.3, "effective_density_of_valence_states_at_300_K_per_cm3": 3.9e+19, "distance_to_the_next_valence_band_of_its_spin_eV": 0.0}, "ground_state": {"method": "r²SCAN", "program": "dft", "energy_above_hull_meV_per_atom": 11, "magnetic_order": "antiferromagnetic"}, "notes_on_the_results": {"notes": ["Two bands of one spin meet at the valence top, to within 5 meV.", "The magnetic cell is twice as large as the crystal's primitive cell. That folds the bands, so the next band can be the same one, brought from another wavevector.", "The remaining notes are on the crystal's structure and ground state.", "Without a U, the gap in r²SCAN of a compound with moments on an open d shell can be several times too narrow."]}, "run_times": {"this_property": ["r²SCAN single point with band energies, 2 runs (8 atoms, 200 k-points, spin-polarised): 16 s (bands at 1 k-point) and 25 s (bands at 40 k-points) on 4 vCPUs (AMD EPYC).", "r²SCAN single point with band energies, 5 runs (8 atoms, 200 k-points, spin-polarised): from 14 s (bands at 217 k-points) to 31 s (bands at 320 k-points) on 16 vCPUs (AMD EPYC), summing to 1.9 min.", "BoltzTraP2, band interpolation and Boltzmann transport (8 atoms, 12 bands, 731 irreducible k-points): 41 s on 4 vCPUs (Intel Xeon).", "Together these used 36 vCPU-minutes."]}}